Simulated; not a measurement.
{"formula": "InGaTeO6", "space_group": "P-31c", "property": "electronic permittivity and Born charges", "method": {"name": "HSE06 perturbation theory, with the ions held, on the structure from r²SCAN", "program": "dft", "known_error": "In our tests of HSE06 on 19 crystals without moments, the electronic permittivity was typically 2% from the measured one, and at worst 35% too low."}, "notes": ["The indices and the reflectance, at normal incidence, hold well below the gap and above the vibrations, and the polarisability is by Clausius and Mossotti's relation. A single permittivity is a mean over directions, and the single index and the reflectance follow from the mean electronic permittivity. The principal indices are listed lowest first, and the birefringence is their spread.", "Tensors have x along a and y in the plane of a and b, and a Born tensor is that of the atom at its site's listed position, with a row for each direction of the field.", "The structure's stability wasn't tested in HSE06.", "The values leave out spin–orbit coupling.", "The remaining notes are on the crystal's structure and ground state.", "The gap of an oxide of Zn, Cd, In or tetravalent Sn in r²SCAN is often half the real one."], "values": {"electronic_permittivity": 3.8, "refractive_index": 1.95, "principal_refractive_indices": [1.89, 1.978, 1.978], "birefringence": 0.089, "reflectance_below_the_gap": 0.104, "electronic_polarisability_Å3_per_formula_unit": 11.8, "electronic_permittivity_tensor": [[3.91, 0, 0], [0, 3.91, 0], [0, 0, 3.57]], "born_charges_e": [{"site": "In", "mean": 3.85, "tensor": [[3.69, -0.3, 0], [0.3, 3.69, 0], [0, 0, 4.16]]}, {"site": "Ga", "mean": 3.2, "tensor": [[3.62, 0, 0], [0, 3.62, 0], [0, 0, 2.35]]}, {"site": "Te", "mean": 5.05, "tensor": [[5.39, 0, 0], [0, 5.39, 0], [0, 0, 4.37]]}, {"site": "O", "mean": -2.02, "tensor": [[-2.06, -0.17, 0.21], [-0.21, -2.17, -0.59], [0.18, -0.65, -1.81]]}]}, "structure": {"cell": {"a": 5.081, "c": 9.195}, "sites": [["In", "2b", 0, 0, 0], ["Ga", "2c", "1/3", "2/3", 0.25], ["Te", "2d", "2/3", "1/3", 0.25], ["O", "12i", 0.0073, 0.36, 0.6351]], "relaxed_in": "r²SCAN", "starting_structure": "a calculated one from the Alexandria database"}, "ground_state": {"method": "r²SCAN", "program": "dft", "energy_above_hull_meV_per_atom": 14, "magnetic_order": "none"}, "run_times": {"this_property": ["HSE06 single point (18 atoms, 32 k-points): 13 s on 16 vCPUs (AMD EPYC).", "HSE06 DFPT permittivity and Born charges with their ground state (18 atoms, 32 k-points, further k-points of its own for the field's response): 56 s on 16 vCPUs (AMD EPYC).", "Together these used 18 vCPU-minutes."]}}